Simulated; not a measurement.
{"series": "Ions by the loss of PH3 from MF4(PH3), in the gas", "what_changes": "the central atom, M", "about": "These values are gathered from the members' own records, and the series may have further members that aren't given here. A pair of members is compared in the methods that have both. The methods disagree on it if two put it in opposite orders, each by more than any stated margin, and it's otherwise too close to tell if one is within that margin. Signs are counted likewise. A percentage is null where the mean size is within the margin. Agreement between methods doesn't show that they're right.", "quantities": [{"quantity": "the threshold at 0 K of dissociative ionisation, in eV", "methods_and_checks": ["A threshold is the least energy that an electron has to bring for the parts at rest, with no barrier or resonance calculated, and a negative one means that the step gives out energy. Single points in PySCF, in a triple-zeta basis with diffuse functions (quadruple zeta for CCSD(T)), on ωB97X-D3(BJ) structures, with a shared spin–orbit shift and, unless the value is vertical, zero-point energy. A member may never have been made. Each ion has the lowest form that any start reached. Other isomers weren't searched for, and may lie lower. The check that follows covers only the members that are marked as within it. On 16 measured thresholds of dissociative ionisation (of halomethanes, three hydrides and three carbonyls), ωB97M-V is off by a mean of 0.25 eV (2.1%), which passes the limit of 3% that was set beforehand, as do its trends."], "members": [{"member": "e⁻ + TiF4(PH3) → TiF4⁺ + PH3 + 2 e⁻", "ωB97M-V": 14.55, "PBE0-D3(BJ)": 14.53, "r²SCAN-D4": 14.53, "B2GP-PLYP-D3(BJ)": 14.67, "CCSD(T)": 14.7}, {"member": "e⁻ + ZrF4(PH3) → ZrF4⁺ + PH3 + 2 e⁻", "note": "ωB97M-V is 0.36 eV from CCSD(T) for this value, so the main value is unsure.", "ωB97M-V": 14.16, "PBE0-D3(BJ)": 14.02, "r²SCAN-D4": 13.83, "B2GP-PLYP-D3(BJ)": 14.49, "CCSD(T)": 14.52}, {"member": "e⁻ + HfF4(PH3) → HfF4⁺ + PH3 + 2 e⁻", "ωB97M-V": 14.43, "PBE0-D3(BJ)": 14.28, "r²SCAN-D4": 14.13, "B2GP-PLYP-D3(BJ)": 14.76, "CCSD(T)": 14.74}, {"member": "e⁻ + GeF4(PH3) → GeF4⁺ + PH3 + 2 e⁻", "ωB97M-V": 14.76, "PBE0-D3(BJ)": 14.67, "r²SCAN-D4": 14.46, "B2GP-PLYP-D3(BJ)": 15.03, "CCSD(T)": 15.08}, {"member": "e⁻ + SnF4(PH3) → SnF4⁺ + PH3 + 2 e⁻", "ωB97M-V": 14.55, "PBE0-D3(BJ)": 14.45, "r²SCAN-D4": 14.25, "B2GP-PLYP-D3(BJ)": 14.86, "CCSD(T)": 14.87}], "agreement": {"margin": 0.05, "all methods": {"on_each_member's_sign": {"agree": 5, "disagree": 0}, "on_each_pair's_order": {"agree": 7, "disagree": 3}}, "PBE0-D3(BJ) against ωB97M-V": {"on_each_member's_sign": {"agree": 5, "disagree": 0}, "on_each_pair's_order": {"agree": 9, "disagree": 0, "too_close_to_tell": 1}, "mean_difference": -0.1, "mean_absolute_difference_as_percent_of_the_mean_size": 0.7, "mean_absolute_difference_in_changes_between_members_as_percent_of_their_mean_size": 23.5}, "r²SCAN-D4 against ωB97M-V": {"on_each_member's_sign": {"agree": 5, "disagree": 0}, "on_each_pair's_order": {"agree": 8, "disagree": 1, "too_close_to_tell": 1}, "mean_difference": -0.25, "mean_absolute_difference_as_percent_of_the_mean_size": 1.7, "mean_absolute_difference_in_changes_between_members_as_percent_of_their_mean_size": 47.0}, "B2GP-PLYP-D3(BJ) against ωB97M-V": {"on_each_member's_sign": {"agree": 5, "disagree": 0}, "on_each_pair's_order": {"agree": 8, "disagree": 1, "too_close_to_tell": 1}, "mean_difference": 0.272, "mean_absolute_difference_as_percent_of_the_mean_size": 1.9, "mean_absolute_difference_in_changes_between_members_as_percent_of_their_mean_size": 36.4}, "CCSD(T) against ωB97M-V": {"on_each_member's_sign": {"agree": 5, "disagree": 0}, "on_each_pair's_order": {"agree": 8, "disagree": 0, "too_close_to_tell": 2}, "mean_difference": 0.292, "mean_absolute_difference_as_percent_of_the_mean_size": 2.0, "mean_absolute_difference_in_changes_between_members_as_percent_of_their_mean_size": 32.6}}}, {"quantity": "the threshold at 0 K of dissociative attachment, with the electron on what remains, in eV", "methods_and_checks": ["A threshold is the least energy that an electron has to bring for the parts at rest, with no barrier or resonance calculated, and a negative one means that the step gives out energy. Single points in PySCF, in a triple-zeta basis with diffuse functions (quadruple zeta for CCSD(T)), on ωB97X-D3(BJ) structures, with a shared spin–orbit shift and, unless the value is vertical, zero-point energy. A member may never have been made. Each ion has the lowest form that any start reached. Other isomers weren't searched for, and may lie lower. Thresholds of attachment aren't checked against measurements."], "members": [{"member": "e⁻ + TiF4(PH3) → TiF4⁻ + PH3", "ωB97M-V": -1.59, "PBE0-D3(BJ)": -1.35, "r²SCAN-D4": -0.94, "B2GP-PLYP-D3(BJ)": -1.37, "CCSD(T)": -1.42}, {"member": "e⁻ + ZrF4(PH3) → ZrF4⁻ + PH3", "ωB97M-V": -0.2, "PBE0-D3(BJ)": -0.18, "r²SCAN-D4": -0.21, "B2GP-PLYP-D3(BJ)": -0.09, "CCSD(T)": -0.16}, {"member": "e⁻ + HfF4(PH3) → HfF4⁻ + PH3", "ωB97M-V": 0.01, "PBE0-D3(BJ)": 0.0, "r²SCAN-D4": -0.02, "B2GP-PLYP-D3(BJ)": 0.1, "CCSD(T)": 0.0}, {"member": "e⁻ + GeF4(PH3) → GeF4⁻ + PH3", "ωB97M-V": -1.43, "PBE0-D3(BJ)": -1.35, "r²SCAN-D4": -1.4, "B2GP-PLYP-D3(BJ)": -1.27, "CCSD(T)": -1.23}, {"member": "e⁻ + SnF4(PH3) → SnF4⁻ + PH3", "ωB97M-V": -1.95, "PBE0-D3(BJ)": -1.88, "r²SCAN-D4": -1.92, "B2GP-PLYP-D3(BJ)": -1.84, "CCSD(T)": -1.82}], "agreement": {"margin": 0.05, "all methods": {"on_each_member's_sign": {"agree": 4, "disagree": 0, "too_close_to_tell": 1}, "on_each_pair's_order": {"agree": 9, "disagree": 1}}, "PBE0-D3(BJ) against ωB97M-V": {"on_each_member's_sign": {"agree": 4, "disagree": 0, "too_close_to_tell": 1}, "on_each_pair's_order": {"agree": 9, "disagree": 0, "too_close_to_tell": 1}, "mean_difference": 0.08, "mean_absolute_difference_as_percent_of_the_mean_size": 8.1, "mean_absolute_difference_in_changes_between_members_as_percent_of_their_mean_size": 10.5}, "r²SCAN-D4 against ωB97M-V": {"on_each_member's_sign": {"agree": 4, "disagree": 0, "too_close_to_tell": 1}, "on_each_pair's_order": {"agree": 9, "disagree": 1}, "mean_difference": 0.134, "mean_absolute_difference_as_percent_of_the_mean_size": 14.5, "mean_absolute_difference_in_changes_between_members_as_percent_of_their_mean_size": 26.4}, "B2GP-PLYP-D3(BJ) against ωB97M-V": {"on_each_member's_sign": {"agree": 4, "disagree": 0, "too_close_to_tell": 1}, "on_each_pair's_order": {"agree": 10, "disagree": 0}, "mean_difference": 0.138, "mean_absolute_difference_as_percent_of_the_mean_size": 13.3, "mean_absolute_difference_in_changes_between_members_as_percent_of_their_mean_size": 5.8}, "CCSD(T) against ωB97M-V": {"on_each_member's_sign": {"agree": 4, "disagree": 0, "too_close_to_tell": 1}, "on_each_pair's_order": {"agree": 10, "disagree": 0}, "mean_difference": 0.106, "mean_absolute_difference_as_percent_of_the_mean_size": 10.6, "mean_absolute_difference_in_changes_between_members_as_percent_of_their_mean_size": 10.4}}}]}